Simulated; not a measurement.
{"formula": "AgWO4", "space_group": "P2/c", "property": "band gap", "method": {"name": "HSE06, without phonons or spin–orbit coupling", "program": "dft", "known_error": "We have no test on such magnets, and in our tests on 44 magnetic insulators of 3d metals HSE06 missed the measured gap by 0.7 eV on average."}, "notes": ["Whether the gap is direct is judged in the zone of the magnetic cell, which is twice as large as the crystal's primitive cell and folds its bands.", "HSE06 with spin–orbit coupling isn't set up here for magnets.", "Spin–orbit coupling, which is left out, may change this gap.", "The remaining notes are on the crystal's structure and ground state.", "r²SCAN can choose the wrong magnetic order, or give one to a crystal that really has none."], "structure": {"cell": {"a": 4.969, "b": 6.103, "c": 4.991, "beta": 93.4}, "sites": [["Ag", "2e", 0, 0.1812, 0.25], ["W", "2f", 0.5, 0.6685, 0.25], ["O", "4g", 0.2573, 0.1446, 0.5952], ["O", "4g", 0.2978, 0.4045, 0.0483]], "relaxed_in": "r²SCAN", "starting_structure": "a calculated one from the Open Quantum Materials Database"}, "values": {"band_gap_eV": 1.32, "gap_type": "indirect", "least_direct_gap_eV": 1.5, "band_gap_with_spin_orbit_eV": null, "sizes_of_the_largest_moments_within_atomic_spheres_μB": {"Ag": 0.52, "O": 0.1}}, "ground_state": {"method": "r²SCAN", "program": "dft", "energy_above_hull_meV_per_atom": 44, "band_gap_eV": 0.21, "band_gap_with_spin_orbit_eV": 0.2, "magnetic_order": "antiferromagnetic"}, "run_times": {"this_property": ["HSE06 single point with band energies, 3 runs (24 atoms, 30 k-points, spin-polarised): from 51 s (bands at 16 k-points) to 80 s (bands at 17 k-points) on 16 vCPUs (AMD EPYC), summing to 3.2 min."]}}